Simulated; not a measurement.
{"formula": "KIn5S8", "space_group": "C2/m", "property": "relaxed structure and formation energy", "method": {"name": "r²SCAN", "program": "dft", "known_error": "On compounds other than oxides and halides in our tests, it missed measured formation enthalpies by 0.06 eV per atom and volumes by 1.6% on average. Its competing phases and elements may have used one too. Put on one zero, their energies agreed within 0.13 meV per atom in nine of ten, but about one magnetic run in fifty ended in another state."}, "notes": ["A learned potential took the relaxation's first steps, and DFT finished it. No distortion of lower symmetry was looked for, except any that an order of spins or orbitals brings, so the crystal may be unstable against one.", "The hull is built from a list of measured and predicted phases of these elements, in the same method. Most of those were relaxed by a learned potential and then loosely by DFT, which in a few left the potential's cell as it was.", "A label such as In1 counts that element's sites, in the structure's order.", "The formation energy is relative to bcc K, tetragonal In and orthorhombic S₈.", "The gap in r²SCAN is typically 20 to 30% too narrow, by our tests."], "structure": {"cell": {"a": 19.099, "b": 3.878, "c": 9.316, "beta": 103.46}, "sites": [["K", "2a", 0, 0, 0], ["In", "2d", 0, 0.5, 0.5], ["In", "4i", 0.145, 0, 0.4091], ["In", "4i", 0.2129, 0, 0.8379], ["S", "4i", 0.0857, 0, 0.6241], ["S", "4i", 0.2618, 0, 0.3454], ["S", "4i", 0.3355, 0, 0.0251], ["S", "4i", 0.4315, 0, 0.7159]], "relaxed_in": "r²SCAN", "before_relaxation": {"source": "a calculated one from the Materials Project", "space_group": "C2/m", "cell": {"a": 19.099, "b": 3.878, "c": 9.303, "beta": 103.21}, "sites": [["K", "2a", 0, 0, 0], ["In", "2d", 0, 0.5, 0.5], ["In", "4i", 0.145, 0, 0.4084], ["In", "4i", 0.2127, 0, 0.8378], ["S", "4i", 0.0855, 0, 0.6242], ["S", "4i", 0.262, 0, 0.3459], ["S", "4i", 0.3354, 0, 0.0243], ["S", "4i", 0.4311, 0, 0.7162]]}}, "values": {"formation_energy_eV_per_atom": -0.883, "energy_above_hull_meV_per_atom": 0, "cohesive_energy_eV_per_atom": 3.49, "band_gap_eV": 1.92, "gap_is_direct": false, "least_direct_gap_eV": 2.0, "density_g_per_cm3": 4.3, "volume_Å3_per_atom": 23.96, "magnetic_order": "none", "dimensions_of_bonding": 3, "is_polar": false, "nearest_neighbours_Å": {"In–S": 2.44, "K–S": 3.3}, "neighbours": {"K": "8 S (4 at 3.30 and 4 at 3.75 Å) [distorted KS₈ cube; 2 more S at 4.20 Å]", "In1": "6 S (4 at 2.63 and 2 at 2.64 Å) [InS₆ octahedron, angles 85 to 95°]", "In2": "6 S (4 at 2.44 to 2.54 and 2 at 3.20 Å)", "In3": "6 S at 2.57 to 2.76 Å [InS₆ octahedron, angles 79 to 99°]", "S1": "4 In (1 at 2.52, 2 at 2.63 and 1 at 2.76 Å)", "S2": "5 In (1 at 2.44, 2 at 2.70 and 2 at 3.20 Å)", "S3": "3 In (1 at 2.57 and 2 at 2.61 Å) and 2 K at 3.75 Å", "S4": "3 In (2 at 2.54 and 1 at 2.64 Å) and 2 K at 3.30 Å"}, "shortest_distances_of_other_pairs_Å": {"In–In": 3.59, "K–K": 3.88}, "lowest_mixture_of_other_formulas": [{"formula": "KIn3S5", "space_group": "P2/m", "share_of_atoms": 0.643, "formation_energy_eV_per_atom": -0.944, "structure_is_by_analogy": true}, {"formula": "In2S3", "space_group": "I4_1/amd", "share_of_atoms": 0.357, "formation_energy_eV_per_atom": -0.767, "structure_is_from": "the Materials Project"}], "energy_above_that_mixture_meV_per_atom": -2}, "notes_on_the_results": {"notes": ["Through its 6 S, In1 shares edges with 6 In, and corners with 4 In (In–S–In 132°). Through its 6 S, In2 shares a face with 1 In, edges with 6 In, and corners with 4 In (In–S–In 118 to 137°). Through its 6 S, In3 shares a face with 1 In, edges with 4 In, and corners with 6 In (In–S–In 118 to 137°). That count leaves out K.", "Another structure of this formula, one from the Materials Project in space group Cm, is level with the crystal, and has nearly the same volume.", "The relaxed crystal is itself among the listed phases, one from the Materials Project, and the Materials Project or the COD lists a sample in its space group.", "No moments survive from a start with parallel spins.", "The band gap is indirect, from a point near k = (1, 0.21, 0) to Γ. The least direct gap lies at Γ. Here k is in the reciprocal axes of the conventional cell."]}, "run_times": {"relaxation_and_ground_state": ["r²SCAN single point (14 atoms, 36 k-points, spin-polarised): 16 s on 4 vCPUs (AMD EPYC).", "r²SCAN single point (14 atoms, 144 k-points): 11 s on 16 vCPUs (AMD EPYC).", "r²SCAN relaxation (14 atoms, 36 k-points, 6 steps): 7 s on 16 vCPUs (AMD EPYC).", "r²SCAN single point with band energies (14 atoms, 36 k-points, bands at 61 k-points): 10 s on 16 vCPUs (AMD EPYC).", "r²SCAN single point with band energies, 2 runs (14 atoms, 36 k-points): 10 s (bands at 15 k-points) and 15 s (bands at 28 k-points) on 4 vCPUs (AMD EPYC).", "Together these used 10 vCPU-minutes."]}}